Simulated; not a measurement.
{"formula": "TaVRh2", "space_group": "P4/mmm", "property": "magnetic ordering temperature, exchange couplings and magnons", "method": {"name": "r²SCAN linear response, with a classical Monte Carlo", "program": "The DFT code and UppASD 6.0.2"}, "notes": ["The spins are turned slightly, with all the electrons free to relax, and the energy is mapped on E = −Σ J e·e over pairs of unit vectors, so a positive J favours parallel spins.", "The model leaves out anisotropy, which can hold a collinear order against a small gain.", "The Curie–Weiss temperature is much rougher than an ordering temperature, and can have the wrong sign where couplings compete.", "A coupling's neighbours are the number of such pairs that an atom of its first site has, on average.", "The values leave out spin–orbit coupling.", "The remaining notes are on the crystal's structure and ground state.", "A non-collinear magnetic order, of which none was calculated, may be lower.", "r²SCAN can give a metal moments that are too large, or that the real one lacks, and can choose the wrong order."], "caution": "Some of these results are doubtful; see the notes after them.", "structure": {"cell": {"a": 2.824, "c": 7.314}, "sites": [["Ta", "1a", 0, 0, 0], ["V", "1b", 0, 0, 0.5], ["Rh", "2h", 0.5, 0.5, 0.2715]], "relaxed_in": "r²SCAN", "starting_structure": "a calculated one from the Alexandria database"}, "values": {"neel_temperature_K": null, "mean_field_temperature_K": null, "curie_weiss_temperature_K": 234, "model_keeps_the_order": false, "magnon_bandwidth_meV": null, "mean_spins_with_what_they_induce_μB": {"V": 1.09}, "chief_couplings": [{"pair": "V–V", "distance_Å": 2.82, "neighbours": 3, "spins": "parallel", "J_meV": 31.0}, {"pair": "V–V", "distance_Å": 2.82, "neighbours": 1, "spins": "opposed", "J_meV": 7.8}, {"pair": "V–V", "distance_Å": 3.99, "neighbours": 2, "spins": "parallel", "J_meV": -4.5}, {"pair": "V–V", "distance_Å": 3.99, "neighbours": 2, "spins": "opposed", "J_meV": 0.0}, {"pair": "V–V", "distance_Å": 5.65, "neighbours": 2, "spins": "opposed", "J_meV": -6.8}, {"pair": "V–V", "distance_Å": 5.65, "neighbours": 2, "spins": "parallel", "J_meV": -1.7}, {"pair": "V–V", "distance_Å": 6.32, "neighbours": 6, "spins": "67% opposed", "J_meV": -0.7}, {"pair": "V–V", "distance_Å": 6.32, "neighbours": 2, "spins": "opposed", "J_meV": -0.3}, {"pair": "V–V", "distance_Å": 7.84, "neighbours": 2, "spins": "opposed", "J_meV": 0.38}, {"pair": "V–V", "distance_Å": 7.84, "neighbours": 4, "spins": "parallel", "J_meV": 0.25}, {"pair": "V–V", "distance_Å": 7.84, "neighbours": 2, "spins": "parallel", "J_meV": 0.11}, {"pair": "V–V", "distance_Å": 8.47, "neighbours": 2, "spins": "parallel", "J_meV": -2.5}, {"pair": "V–V", "distance_Å": 8.47, "neighbours": 1, "spins": "opposed", "J_meV": -1.7}, {"pair": "V–V", "distance_Å": 8.47, "neighbours": 1, "spins": "parallel", "J_meV": 0.1}]}, "ground_state": {"method": "r²SCAN", "program": "dft", "energy_above_hull_meV_per_atom": 58, "magnetic_order": "antiferromagnetic"}, "notes_on_the_results": {"notes": ["With all its spins parallel, the crystal lies 13 meV per spin above this order in r²SCAN, which is far more than in the model. So its spins don't follow the model, and none of these values can be relied on.", "In this calculation it is a metal.", "All of one atom's couplings add up to: V +89.9 meV. In such a sum each counts as positive where it favours this order. The model fades them out between 12 and 24 Å, and each sum is of the faded ones, though the chief couplings are given whole. Pairs that the crystal's symmetry relates have different couplings in this order, which no Heisenberg model on a rigid lattice would give. One cause may be that the order strains the cell, so that the pairs' lengths differ from those listed by up to 0.11 Å. The couplings are therefore averaged for all but the magnons, and then add up to: V +52.7 meV. In the model, parallel spins lie 3.8 meV per spin below this order, with the structure held.", "Cooled in UppASD, the model ends in a spiral or canted state, 9.7 meV per spin below this order. That gain is 26.8% of the cooled state's energy. In that state the V–V pairs at 2.82 Å that are opposed in this order have a mean cosine of +0.71, and the V–V pairs at 2.82 Å that are parallel in this order have a mean cosine of +0.68.", "In a classical Monte Carlo (UppASD) the cooled state orders at 63 K, against 279 K in mean field. Since that state isn't the collinear order that was calculated, neither of its temperatures is given as a value. Couplings from small turns may not hold so far from the calculated order, so they suggest only that turning some spins would lower it. In one direction its order has next to no stiffness, since its layers or chains are hardly coupled or since couplings cancel, and a lone layer or chain of such spins never quite orders. So the Monte Carlo's figure is only an estimate: the temperature at which the order spreads across the finite sample that was simulated, or across one of its layers. Whether and where the real crystal orders would depend on its anisotropy and on quantum fluctuations, which are left out.", "The response is on a k-mesh of 595 points, with a smearing of 0.1 eV.", "A metal's distant couplings converge slowly. In our test on 142 metals of up to 16 atoms, by the force theorem, a k-mesh 1.5 times as fine, with the couplings faded out by 36 Å, changed the mean-field temperature by a median 1%. It changed those stiffnesses and magnon speeds that we would give as values by a median 3%, and one in ten by over 14%, and it reversed the order's stability against small turns in 9 of the metals.", "The remaining notes are on the crystal's structure and ground state.", "In its magnetic order, a distortion shifts atoms by up to 0.05 Å, which is averaged out in the structure that is given."]}, "run_times": {"this_property": ["r²SCAN single point (16 atoms, 60 k-points, spin-polarised, light settings): 12 s on 4 vCPUs (AMD EPYC).", "r²SCAN single point with exchange couplings (16 atoms, 595 k-points, spin-polarised): 25 min on 16 vCPUs (Intel Xeon).", "UppASD, classical Heisenberg Monte Carlo temperature scan with the model's ground state and spin waves (4 spins and 2,028 couplings per cell, supercells of some thousands of spins): 19 min on 2 vCPUs (AMD EPYC).", "Together these used 7.4 vCPU-hours."]}}